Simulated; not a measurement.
{"formula": "CaRhAlSi2", "space_group": "I-4m2", "property": "plasma frequency and Fermi velocity", "method": {"name": "r²SCAN", "program": "The DFT code and BoltzTraP2 26.3.1", "known_error": "In our tests on 28 metals, its plasma frequencies missed the measured ones by 13% in the median and were mostly too high, most of all in the magnets Fe and FeSn, at 1.7 and 2.6 times the measured."}, "notes": ["BoltzTraP2 interpolated the bands from 210 irreducible k-points. The sums over the Fermi surface are at 300 K, without spin–orbit coupling. The plasma frequency is Drude's, unscreened. All electrons are taken to have one mean free path λ, which isn't calculated. Correlations that make electrons heavier are left out."], "values": {"plasma_frequency_eV": 4.11, "rms_fermi_velocity_1e5_m_per_s": 6.68, "resistivity_times_mean_free_path_1e-16_ohm_m2": 20.3, "lowest_plasma_frequency_eV": 3.31, "highest_plasma_frequency_eV": 4.46, "resistivity_times_mean_free_path_along_best_axis_1e-16_ohm_m2": 17.5, "resistivity_times_mean_free_path_along_worst_axis_1e-16_ohm_m2": 29.5}, "structure": {"cell": {"a": 3.992, "c": 10.631}, "sites": [["Ca", "2a", 0, 0, 0], ["Rh", "2c", 0, 0.5, 0.25], ["Al", "2d", 0, 0.5, 0.75], ["Si", "4e", 0, 0, 0.3872]], "relaxed_in": "r²SCAN", "starting_structure": "a calculated one from the Alexandria database"}, "ground_state": {"method": "r²SCAN", "program": "dft", "energy_above_hull_meV_per_atom": 0, "magnetic_order": "none"}, "notes_on_the_results": {"notes": ["The plasma frequency is 4.46 eV in the ab plane and 3.31 along c, with a root mean square of 4.11. On their own k-mesh, these sums have 0.25 states per eV and atom at the Fermi level.", "The resistivity times λ is 17.5 × 10⁻¹⁶ Ω m² in the ab plane and 29.5 along c, with a harmonic mean of 20.3."]}, "run_times": {"this_property": ["r²SCAN single point with band energies, 3 runs (5 atoms, 512 k-points): from 11 s (bands at 89 k-points) to 25 s (bands at 320 k-points) on 4 vCPUs (AMD EPYC), summing to 54 s.", "BoltzTraP2, band interpolation and Boltzmann transport, 2 runs (5 atoms, 3 bands): 8 s (89 irreducible k-points) and 9 s (210 irreducible k-points) on 4 vCPUs (AMD EPYC).", "Together these used 4.7 vCPU-minutes."]}}